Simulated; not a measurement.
{"formula": "La2NiPtO6", "space_group": "C2/m", "property": "effective masses", "method": {"name": "r²SCAN+U without spin–orbit coupling or phonons, as the bare bands' conductivity masses, averaged over each edge's carriers at 300 K", "program": "The DFT code and BoltzTraP2 26.3.1", "known_error": "We have no test on magnets, whose masses depend strongly on the functional and the U."}, "notes": ["A carrier's mass is the harmonic mean over directions.", "The distance to the next band is the least at one k-point, among the states within 0.1 eV of the edge.", "The moments are held in their order, which a real crystal may have lost at 300 K. Another order, even of nearly the same energy, can halve or double a heavy mass.", "These masses can depend strongly on the U, and with the same U two codes differed by a quarter in one of our tests. Real carriers in such a crystal may hop as small polarons, which are left out.", "The remaining notes are on the crystal's structure and ground state.", "In our tests on oxides of divalent Mn or Ni, the gap in r²SCAN with a U was mostly too narrow, by up to 1.8 eV.", "r²SCAN+U can choose the wrong magnetic order, or give one to a crystal that really has none."], "values": {"electron_mass_mₑ": 1.8, "electron_masses_by_direction_mₑ": {"along b": 1.6, "at 3° from the normal to the ab plane": 1.7, "at 3° from a": 2.4}, "electron_density_of_states_mass_mₑ": 4.8, "effective_density_of_conduction_states_at_300_K_per_cm3": 2.7e+20, "distance_to_the_next_conduction_band_of_its_spin_eV": 0.18, "hole_mass_mₑ": 2.0, "hole_masses_by_direction_mₑ": {"along b": 1.5, "at 8° from the normal to the bc plane": 2.2, "at 8° from c": 2.6}, "hole_density_of_states_mass_mₑ": 1.9, "effective_density_of_valence_states_at_300_K_per_cm3": 6.5e+19, "distance_to_the_next_valence_band_of_its_spin_eV": 0.2}, "structure": {"cell": {"a": 9.738, "b": 5.524, "c": 5.674, "beta": 125.54}, "sites": [["La", "4i", 0.2502, 0, 0.7606], ["Ni", "2a", 0, 0, 0], ["Pt", "2d", 0, 0.5, 0.5], ["O", "4i", 0.2525, 0, 0.3444], ["O", "8j", 0.0545, 0.2513, 0.803]], "relaxed_in": "r²SCAN+U (U = 2.4 eV on Ni)", "starting_structure": "a calculated one from the Open Quantum Materials Database"}, "ground_state": {"method": "r²SCAN+U", "program": "dft", "energy_above_hull_meV_per_atom": 12, "magnetic_order": "antiferromagnetic"}, "notes_on_the_results": {"notes": ["The magnetic cell is twice as large as the crystal's primitive cell. That folds the bands, so the next band can be the same one, brought from another wavevector.", "The remaining notes are on the crystal's structure and ground state.", "The crystal lies 12 meV per atom above another structure of this formula, one built by analogy with a form of Pr₂NiPtO₆, in space group P2_1/c."]}, "run_times": {"this_property": ["r²SCAN+U single point with band energies, 5 runs (20 atoms, 192 k-points, spin-polarised): from 29 s (bands at 69 k-points) to 98 s (bands at 320 k-points) on 16 vCPUs (AMD EPYC), summing to 5.7 min.", "BoltzTraP2, band interpolation and Boltzmann transport (20 atoms, 16 bands, 597 irreducible k-points): 10 s on 4 vCPUs (AMD EPYC).", "Together these used 92 vCPU-minutes."]}}